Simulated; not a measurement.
{"formula": "RhCuSi", "space_group": "P4/nmm", "property": "optical response and colour of a metal", "method": {"name": "r²SCAN", "program": "dft", "known_error": "In our tests on 21 metals, its reflectance near 633 nm missed the measured one by 4 percentage points in the median, but by 19 to 28 in copper, TiN and AuAl₂, and in an earlier test by 38 in VN."}, "notes": ["The spectrum is that of independent particles, without local fields or spin–orbit coupling. The free electrons' damping isn't calculated, but taken as 0.1 eV. The transitions between bands are smeared by 0.1 eV, and their lifetimes, which would smooth peaks and dips, are left out.", "A reflectance is a flat surface's at normal incidence, and the colour is that of its mirror reflection in daylight. They and ε are means over polarisations. The film is free-standing and has that mean ε, and the sunlight is AM1.5G. The sphere is far smaller than the wavelength, and a value for a range is a mean over photon energy.", "r²SCAN puts the filled d bands of Cu too high, so any transitions from them begin too low, in a true metal by some tenths of an eV.", "The lowest plasmon is taken as the first energy at which ε₁ rises through zero with an ε₂ under 2, or under 5 if that zero is sharp. The strongest peak of energy loss can lie far higher. Over 8 eV ε₁ often grazes zero, so the plasmon can be many eV wide, and another zero could have counted. Its energy hasn't been tested against measurement."], "structure": {"origin_choice": 2, "cell": {"a": 3.49, "c": 6.179}, "sites": [["Rh", "2c", 0.25, 0.25, 0.3514], ["Cu", "2a", 0.75, 0.25, 0], ["Si", "2c", 0.25, 0.25, 0.7266]], "relaxed_in": "r²SCAN", "starting_structure": "a calculated one from the Alexandria database"}, "values": {"unscreened_plasma_energy_of_free_electrons_eV": 3.99, "least_unscreened_plasma_energy_over_polarisations_eV": 3.45, "polarisation_of_plasmon_and_onset": "across c", "lowest_plasmon_eV": 19.39, "interband_onset_eV": null, "reflectance_percent": {"450 nm": 56, "550 nm": 54, "633 nm": 52, "650 nm": 51}, "permittivity_at_633_nm": {"ε1": 12, "ε2": 23}, "interband_ε2": {"0.5 eV": 11, "0.75 eV": 13, "1 eV": 15, "1.25 eV": 19, "1.5 eV": 21, "2 eV": 24, "3 eV": 16, "5 eV": 6.9}, "colour_CIELAB": {"L*": 79, "a*": 0, "b*": -2, "C*": 2}, "sunlight_absorbed_by_an_opaque_piece_percent": 48, "daylight_through_a_10_nm_film_percent": 18, "width_of_hyperbolic_range_eV": 0.0, "absorption_of_a_small_sphere_in_water_um2_per_um3": {"400 to 700 nm": 11, "700 to 1350 nm": 4.2}, "mean_interband_ε2_from_800_to_2500_nm": 16}, "ground_state": {"method": "r²SCAN", "program": "dft", "energy_above_hull_meV_per_atom": 35, "magnetic_order": "none"}, "notes_on_the_results": {"notes": ["The free electrons' plasma energy is 3.99 eV (4.2 across c and 3.5 along c). The plasmon is given for light polarised across c, where the crystal conducts best. That polarisation's ε₁ first rises through zero at 0.83 eV, but with an ε₂ of 13 that is too damped to count as a plasmon. The lowest zero that is sharp, or has little loss, is the plasmon at 19.39 eV.", "Up to 8 eV, the mean ε₂ of the transitions between bands has local peaks of 25 at 2.6 eV and 9.4 at 6.1 eV. For light polarised across c, the ε₂ of the transitions between bands is already over 1 at 0.3 eV, the lowest energy that is looked at, so no onset is given. A clear window, in which it stays under 1 just above the plasmon, is looked for only where the plasmon lies under 5 eV.", "At 633 nm, by axis, ε is 17 + 19i across c and 2.0 + 30i along c. Depending on the polarisation, it reflects 49% across c and 59% along c, a contrast of 10 points.", "The absorption of a small sphere of it in water has no strong, clear peak between 0.5 and 5 eV, but rises to 53 μm² per μm³ by 5 eV. The sphere's plasmon needs ε₁ near −3.5 and a small ε₂.", "From 3.36 eV to 4.60 eV, ε₁ is negative for one polarisation and positive for another, and that is the widest of several such stretches. But to count as hyperbolic it has to be larger in size than ε₂ in both, and no such range is 0.05 eV wide. Within that stretch it comes nearest at 3.58 eV, where ε is −2.9 + 12i across c and 1.8 + 7.1i along c."]}, "run_times": {"this_property": ["r²SCAN single point with independent-particle optics (6 atoms, 810 k-points, 405-point k-mesh for the optics, 76 bands, k·p interpolation between the k-points): 42 s on 4 vCPUs (AMD EPYC)."]}}